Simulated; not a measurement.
{"formula": "Ca3Ni3Si2", "space_group": "Pnma", "property": "Bader charges", "method": {"name": "r²SCAN, with Bader's analysis of the density", "program": "our DFT code", "known_error": "In our tests on over 100 crystals, our DFT code's and VASP's mean charges of an element differed by 0.01 e in the median, and by about 0.3 e at most, in perchlorates, where our DFT code's match a calculation with all the electrons."}, "notes": ["Sites are numbered by element in the order of the structure's list, and are given only where an element's atoms differ by 0.05 e or more.", "A Bader charge is not an oxidation state: in a salt it's usually smaller, and in an alloy it also counts how the atoms share the space.", "Our own script averages the atoms' charges, and gives any maximum of the density on a bond between two like atoms of a non-metal or metalloid to those atoms.", "Electrons between the atoms, as in an electride, count as an atom's unless the density has a maximum there."], "values": {"mean_charges_e": {"Ca": 1.06, "Ni": -0.68, "Si": -0.57}, "charges_of_unlike_sites_e": {"Ca1": 1.28, "Ca2": 0.68, "Ca3": 1.22, "Ni1": -0.82, "Ni2": -0.38, "Ni3": -0.85, "Si1": -0.27, "Si2": -0.86}, "mean_basin_volumes_Å3": {"Ca": 21.8, "Ni": 16.9, "Si": 23.4}}, "structure": {"cell": {"a": 9.207, "b": 3.921, "c": 18.062}, "sites": [["Ca", "4c", 0.1078, 0.25, 0.0703], ["Ca", "4c", 0.1241, 0.25, 0.6833], ["Ca", "4c", 0.1437, 0.25, 0.4312], ["Ni", "4c", 0.3057, 0.25, 0.8076], ["Ni", "4c", 0.3747, 0.25, 0.3142], ["Ni", "4c", 0.4437, 0.25, 0.6926], ["Si", "4c", 0.1251, 0.25, 0.2502], ["Si", "4c", 0.1246, 0.25, 0.8909]], "relaxed_in": "r²SCAN", "starting_structure": "a measured one from the Crystallography Open Database"}, "ground_state": {"method": "r²SCAN", "program": "our DFT code", "energy_above_hull_meV_per_atom": 0, "magnetic_order": "none"}, "run_times": {"this_property": ["Our DFT code, r²SCAN single point with Bader charges (32 atoms, 144 k-points): 78 s on 16 vCPUs (AMD EPYC)."]}}